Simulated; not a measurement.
{"series": "F atoms through openings in monolayer 1H-WSe₂", "what_changes": "the opening", "about": "These values are gathered from the members' own records, and the series may have further members that aren't given here. A pair of members is compared in the methods that have both. The methods disagree on it if two put it in opposite orders, each by more than any stated margin, and it's otherwise too close to tell if one is within that margin. Signs are counted likewise. A percentage is null where the mean size is within the margin. Agreement between methods doesn't show that they're right.", "quantities": [{"quantity": "the barrier for one neutral atom to pass through, from where it lands on the upper face (0 where it falls into the opening; a low one can hide a deep trap, as it leaves out the energy to get away), in eV", "methods_and_checks": ["Plane-wave PAW DFT in VASP 6.6.1, on a neutral, free-standing sheet. r²SCAN+rVV10 (in TaS₂ and NbS₂, rev-vdW-DF2) relaxed the minima and paths, which the learned potential PET-MAD-S 1.6 proposed, and the other functionals are single points at its structures. Energies are static, with no zero-point terms. This kind missed its only measured barrier: r²SCAN+rVV10 gives 4.2 eV for H through flat graphene, four times the 1.0 eV that one lab infers for it (Sun et al., arXiv:1912.09220), perhaps of another process. H's binding to graphene is within 3% of a value inferred from its lifetime on graphite, and Si's bond in graphene's vacancy within 4% of its imaged length. Six of seven observed sites or moments are right. The exception is H on h-BN, which is seen on B in a thin film, and here rests unbonded. Nothing is checked for the chalcogenides, or for a barrier at a defect. The search can miss a lower path or minimum. Two random cases that were searched again, harder and from another seed, gave the same within 1 meV, which is too few to say how often. The cell's size is still untested for atoms. The other functionals are at the main one's lattice constant, so part of their spread is strain. In graphene and h-BN, RPBE gains about 0.8 eV for each Å by which the sheet's bonds lengthen in all, which can be most of a low barrier, and rev-vdW-DF2 a third of that. "], "members": [{"member": "no defect", "note": "In r²SCAN+rVV10 the top lies 1.6 eV over the free atom, so a landed atom leaves the sheet more easily than it passes, unless leaving has as high a barrier, which wasn't calculated.", "r²SCAN+rVV10": 3.08, "HSE06+D3(BJ)": 3.15, "rev-vdW-DF2": 3.02, "RPBE+D3(0)": 3.44}, {"member": "one Se vacancy in the upper face", "note": "In r²SCAN+rVV10 the top lies 0.8 eV over the free atom, so a landed atom leaves the sheet more easily than it passes, unless leaving has as high a barrier, which wasn't calculated.", "r²SCAN+rVV10": 5.07, "HSE06+D3(BJ)": 5.28, "rev-vdW-DF2": 4.74, "RPBE+D3(0)": 4.83}, {"member": "two Se vacancies, one in each face and as close as they can be", "note": "In r²SCAN+rVV10 the top lies 1.9 eV under the free atom, so the barrier and any rate are only those of moving between two bound sites, and not of getting free. In r²SCAN+rVV10 the opening holds the atom 2.5 eV more tightly than the perfect sheet's face does, so getting away costs more than passing.", "r²SCAN+rVV10": 2.14, "HSE06+D3(BJ)": 2.05, "rev-vdW-DF2": 2.14, "RPBE+D3(0)": 2.19}], "agreement": {"margin": 0.1, "all methods": {"on_each_member's_sign": {"agree": 3, "disagree": 0}, "on_each_pair's_order": {"agree": 3, "disagree": 0}}, "HSE06+D3(BJ) against r²SCAN+rVV10": {"on_each_member's_sign": {"agree": 3, "disagree": 0}, "on_each_pair's_order": {"agree": 3, "disagree": 0}, "mean_difference": 0.0633, "mean_absolute_difference_as_percent_of_the_mean_size": 3.6, "mean_absolute_difference_in_changes_between_members_as_percent_of_their_mean_size": 10.2}, "rev-vdW-DF2 against r²SCAN+rVV10": {"on_each_member's_sign": {"agree": 3, "disagree": 0}, "on_each_pair's_order": {"agree": 3, "disagree": 0}, "mean_difference": -0.13, "mean_absolute_difference_as_percent_of_the_mean_size": 3.8, "mean_absolute_difference_in_changes_between_members_as_percent_of_their_mean_size": 11.3}, "RPBE+D3(0) against r²SCAN+rVV10": {"on_each_member's_sign": {"agree": 3, "disagree": 0}, "on_each_pair's_order": {"agree": 3, "disagree": 0}, "mean_difference": 0.0567, "mean_absolute_difference_as_percent_of_the_mean_size": 6.3, "mean_absolute_difference_in_changes_between_members_as_percent_of_their_mean_size": 20.5}}}, {"quantity": "the atom's binding energy in the deepest minimum that was found at the opening with the sheet's atoms in their places, from the free atom (positive where it binds), in eV", "methods_and_checks": ["Plane-wave PAW DFT in VASP 6.6.1, on a neutral, free-standing sheet. r²SCAN+rVV10 (in TaS₂ and NbS₂, rev-vdW-DF2) relaxed the minima and paths, which the learned potential PET-MAD-S 1.6 proposed, and the other functionals are single points at its structures. Energies are static, with no zero-point terms. This kind missed its only measured barrier: r²SCAN+rVV10 gives 4.2 eV for H through flat graphene, four times the 1.0 eV that one lab infers for it (Sun et al., arXiv:1912.09220), perhaps of another process. H's binding to graphene is within 3% of a value inferred from its lifetime on graphite, and Si's bond in graphene's vacancy within 4% of its imaged length. Six of seven observed sites or moments are right. The exception is H on h-BN, which is seen on B in a thin film, and here rests unbonded. Nothing is checked for the chalcogenides, or for a barrier at a defect. The search can miss a lower path or minimum. Two random cases that were searched again, harder and from another seed, gave the same within 1 meV, which is too few to say how often. The cell's size is still untested for atoms. The other functionals are at the main one's lattice constant, so part of their spread is strain. In graphene and h-BN, RPBE gains about 0.8 eV for each Å by which the sheet's bonds lengthen in all, which can be most of a low barrier, and rev-vdW-DF2 a third of that. "], "members": [{"member": "no defect", "r²SCAN+rVV10": 1.52, "HSE06+D3(BJ)": 1.25, "rev-vdW-DF2": 1.94, "RPBE+D3(0)": 1.67}, {"member": "one Se vacancy in the upper face", "r²SCAN+rVV10": 4.25, "HSE06+D3(BJ)": 4.04, "rev-vdW-DF2": 4.26, "RPBE+D3(0)": 3.79}, {"member": "two Se vacancies, one in each face and as close as they can be", "r²SCAN+rVV10": 4.06, "HSE06+D3(BJ)": 3.81, "rev-vdW-DF2": 4.1, "RPBE+D3(0)": 3.54}], "agreement": {"margin": 0.1, "all methods": {"on_each_member's_sign": {"agree": 3, "disagree": 0}, "on_each_pair's_order": {"agree": 3, "disagree": 0}}, "HSE06+D3(BJ) against r²SCAN+rVV10": {"on_each_member's_sign": {"agree": 3, "disagree": 0}, "on_each_pair's_order": {"agree": 3, "disagree": 0}, "mean_difference": -0.243, "mean_absolute_difference_as_percent_of_the_mean_size": 7.4, "mean_absolute_difference_in_changes_between_members_as_percent_of_their_mean_size": 2.2}, "rev-vdW-DF2 against r²SCAN+rVV10": {"on_each_member's_sign": {"agree": 3, "disagree": 0}, "on_each_pair's_order": {"agree": 3, "disagree": 0}, "mean_difference": 0.157, "mean_absolute_difference_as_percent_of_the_mean_size": 4.8, "mean_absolute_difference_in_changes_between_members_as_percent_of_their_mean_size": 15.0}, "RPBE+D3(0) against r²SCAN+rVV10": {"on_each_member's_sign": {"agree": 3, "disagree": 0}, "on_each_pair's_order": {"agree": 3, "disagree": 0}, "mean_difference": -0.277, "mean_absolute_difference_as_percent_of_the_mean_size": 11.5, "mean_absolute_difference_in_changes_between_members_as_percent_of_their_mean_size": 24.5}}}]}